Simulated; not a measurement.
{"formula": "MgAl2SiN4", "space_group": "I-42m", "property": "refractive index and optical absorption", "method": {"name": "r²SCAN by independent particles, moved to HSE06's gap, without excitons, local fields, phonons or spin–orbit coupling", "program": "dft", "known_error": "In our tests on 54 crystals with direct gaps over 1.2 eV, it missed the refractive index measured below the gap by 3% on average, while Abbe numbers were about a quarter too high, and absorption near the edge was often only half the measured."}, "notes": ["The remaining notes are on the crystal's structure and ground state.", "The gap in r²SCAN is typically 20 to 30% too narrow, by our tests."], "structure": {"cell": {"a": 4.466, "c": 8.416}, "sites": [["Mg", "2a", 0, 0, 0], ["Al", "4d", 0, 0.5, 0.25], ["Si", "2b", 0, 0, 0.5], ["N", "8i", 0.221, 0.221, 0.3737]], "relaxed_in": "r²SCAN", "starting_structure": "a calculated one from the Alexandria database"}, "values": {"refractive_index_at_long_wavelengths": 2.01, "electronic_permittivity": 4.03, "refractive_index_at_589_nm": 2.04, "refractive_index_at_589_nm_by_polarisation": {"across c": 2.03, "along c": 2.07}, "birefringence_at_long_wavelengths": 0.028, "birefringence_at_589_nm": 0.032, "abbe_number": 40, "onset_of_direct_absorption_at_1_per_μm_eV": 5.37, "onset_above_band_gap_eV": 0.89, "onset_of_direct_absorption_at_10_per_μm_eV": 5.86, "direct_absorption_at_589_nm_per_μm": 0, "efficiency_of_an_ideal_solar_cell_0.5_μm_thick_by_direct_absorption_percent": 0.0}, "ground_state": {"method": "r²SCAN", "program": "dft", "energy_above_hull_meV_per_atom": 42, "magnetic_order": "none"}, "notes_on_the_results": {"notes": ["Every transition is moved up by 0.65 eV, which makes the least direct gap 4.69 eV, as in HSE06. The band gap in HSE06 is 4.48 eV, and without phonons nothing is absorbed between the two.", "The transition across r²SCAN's least direct gap, at Γ, is forbidden or nearly so: its Kane energy 2|p|²/m is under 0.01 eV. The first transition at that point whose mean Kane energy is 1 eV or more lies 0.92 eV higher.", "Direct absorption that is under 1 per μm, but can still matter in a thick piece, begins at the least direct gap of 4.69 eV.", "Some polarisation reaches 1 per μm at 5.36 eV, and at 5.59 eV all of them do, a spread of 0.24 eV. By axis, it is first reached at 5.59 eV across c and 5.36 eV along c.", "Up to 12 eV, the mean ε₂, smoothed, has a peak of 7.0 at 8.6 eV.", "The onsets share the error of HSE06's gap. In our tests on crystals other than halides to which it gave 4 to 6 eV, HSE06 missed 14 measured band gaps by 0.4 eV on average, nearly always too narrow, and 28 edges of absorption by as much, either way."]}, "run_times": {"this_property": ["HSE06 single point with band energies (8 atoms, 75 k-points, bands at 4 k-points): 11 s on 16 vCPUs (Intel Xeon).", "r²SCAN single point with independent-particle optics, 2 runs (8 atoms, 200 k-points): 5 s (1 k-point for the optics, 14 empty bands) and 20 s (21 empty bands) on 4 vCPUs (Intel Xeon).", "Together these used 4.6 vCPU-minutes."]}}